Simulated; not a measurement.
{"formula": "CsPbBr3", "space_group": "Pnma", "property": "the gap and the moments in a hybrid functional", "method": {"name": "a hybrid functional, starting from the crystal as relaxed in r²SCAN+rVV10", "program": "dft", "settings": {"hybrid": "r2SCANh"}, "run_in": "r²SCANh", "as_run": ["The DFT code calculated the crystal as relaxed in r²SCAN+rVV10, with no atom moved, in r²SCANh, which has 10% exact exchange at every range, with the rest of exchange and correlation from r²SCAN."], "in_general": "Bands and any moments are made self-consistent in the hybrid from the ground state's magnetic order, with atoms held and without spin–orbit coupling. The less a crystal screens, the more exact exchange it needs. In our tests against 125 nonmagnetic solids' measured gaps, HSE06 was mostly nearer where PBE0 gave under 5 eV, which averaged 0.5 too wide. PBE0 was nearer above. Beyond 6.5 eV both fell short. The DFT code gives the levels and the moments, and our own scripts find the band edges among them.", "caveats": ["Spin–orbit coupling, which is left out, may narrow this gap. In our tests on 186 insulators with lead, pooled over methods from PBE and r²SCAN to hybrids and G₀W₀, it took 0.3 eV off the gap in the median, and up to 1.4."]}, "notes": ["The DFT code calculated the crystal as relaxed in r²SCAN+rVV10, with no atom moved, in r²SCANh, which has 10% exact exchange at every range, with the rest of exchange and correlation from r²SCAN."], "values": {"band_gap_by_r²SCANh_in_eV": 2.83}, "structure": {"cell": {"a": 8.434, "b": 11.736, "c": 7.909}, "sites": [["Cs", "4c", 0.0727, 0.25, 0.4746], ["Pb", "4a", 0, 0, 0], ["Br", "4c", 0.4958, 0.25, 0.57], ["Br", "8d", 0.196, 0.5362, 0.6891]], "relaxed_in": "r²SCAN+rVV10", "starting_structure": "a measured one from the Crystallography Open Database"}, "notes_on_the_results": {"notes": ["Band gap (r²SCANh): 2.83 eV, direct, at Γ. Spin–orbit coupling, which is left out, may narrow this gap. In our tests on 186 insulators with lead, pooled over methods from PBE and r²SCAN to hybrids and G₀W₀, it took 0.3 eV off the gap in the median, and up to 1.4. r²SCAN+rVV10's own gap is 2.34 eV, and direct."]}, "run_times": {"this_calculation": ["r²SCANh single point with band energies (20 atoms, 18 k-points, bands at 3 k-points): 3.2 min on 32 vCPUs (Intel Xeon)."]}}